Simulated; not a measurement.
{"formula": "ThTl", "space_group": "Pbcm", "property": "plasma frequency and Fermi velocity", "method": {"name": "r²SCAN", "program": "The DFT code and BoltzTraP2 26.3.1", "known_error": "In our tests on 28 metals, its plasma frequencies missed the measured ones by 13% in the median and were mostly too high, most of all in the magnets Fe and FeSn, at 1.7 and 2.6 times the measured."}, "notes": ["BoltzTraP2 interpolated the bands from 910 irreducible k-points. The sums over the Fermi surface are at 300 K, without spin–orbit coupling. The plasma frequency is Drude's, unscreened. All electrons are taken to have one mean free path λ, which isn't calculated. Correlations that make electrons heavier are left out."], "caution": "The crystal's structure or ground state is in some doubt; see the notes after the results.", "structure": {"cell": {"a": 10.896, "b": 10.002, "c": 6.582}, "sites": [["Th", "4c", 0.1093, 0.25, 0], ["Th", "4d", 0.1879, 0.6288, 0.25], ["Th", "4d", 0.3868, 0.0345, 0.25], ["Tl", "4c", 0.5759, 0.25, 0], ["Tl", "4d", 0.0958, 0.9468, 0.25], ["Tl", "4d", 0.3522, 0.3701, 0.25]], "relaxed_in": "r²SCAN", "starting_structure": "a measured one from the Crystallography Open Database"}, "values": {"plasma_frequency_eV": 1.84, "rms_fermi_velocity_1e5_m_per_s": 2.17, "resistivity_times_mean_free_path_1e-16_ohm_m2": 34.2, "lowest_plasma_frequency_eV": 1.24, "highest_plasma_frequency_eV": 2.35, "resistivity_times_mean_free_path_along_best_axis_1e-16_ohm_m2": 21.7, "resistivity_times_mean_free_path_along_worst_axis_1e-16_ohm_m2": 72.6}, "ground_state": {"method": "r²SCAN", "program": "dft", "energy_above_hull_meV_per_atom": 0, "magnetic_order": "none"}, "notes_on_the_results": {"notes": ["The plasma frequency is 2.35 eV along c, 1.76 along b and 1.24 along a, with a root mean square of 1.84. On their own k-mesh, these sums have 0.82 states per eV and atom at the Fermi level.", "The resistivity times λ is 21.7 × 10⁻¹⁶ Ω m² along c, 36.1 along b and 72.6 along a, with a harmonic mean of 34.2.", "The remaining notes are on the crystal's structure and ground state.", "Learned potentials relaxed some other structures of this formula and put them higher, and DFT didn't calculate them, so one may still be lower."]}, "run_times": {"this_property": ["r²SCAN single point with band energies, 9 runs (24 atoms, 60 k-points): from 61 s (bands at 30 k-points) to 7.2 min (bands at 910 k-points) on 16 vCPUs, summing to 27 min.", "BoltzTraP2, band interpolation and Boltzmann transport, 5 runs (24 atoms): from 2 s (12 bands, 30 irreducible k-points) to 7 s (14 bands, 910 irreducible k-points) on 4 vCPUs (Intel Xeon), summing to 18 s.", "Together these used 7.2 vCPU-hours."]}}